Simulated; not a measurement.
{"defect": "interstitial H", "place": "1.8 Å into the amorphous Al₂O₃ from interface 1, ZnO(11-20) under amorphous Al₂O₃", "stack": "amorphous Al₂O₃ on ZnO(11-20)", "series": ["interstitial H in a stack of amorphous Al₂O₃ on ZnO(11-20), by its depth at interface 1, ZnO(11-20) under amorphous Al₂O₃"], "model": "The clean cell has 253 atoms and is 11.2 × 10.4 Å in the plane. It repeats 13 Å of ZnO and 12 Å of amorphous Al₂O₃, with no vacuum. The periodic stack has 13 Å of ZnO(11-20), at its own lattice, and 12 Å of amorphous Al₂O₃, with two abrupt interfaces and no hydrogen. The glass was melted and quenched between the crystal's faces, with springs to keep the crystal whole, on the learned potential NEP89, and then annealed on the learned potential PET-MAD, while a restraint kept the layers from polarising along the normal. This one was chosen from 8 that r²SCAN relaxed, by their energies, gaps, built-in fields and odd coordinations. r²SCAN aged it by keeping whichever of 210 local disturbances lowered it without ordering the glass further, and relaxed its atoms and its period. One that lowered it by 0.3 eV, at rough settings, wasn't kept. It is one model of many possible local structures. The disorder of so small a cell leaves a built-in field of about 0.7 V/nm in the film, in HSE06, which shifts its levels with depth.", "method": "Plane-wave PAW DFT in our DFT code, with waves that fade out about a cutoff of 510 eV and end at 561, the one k-point (¼, ¼, ¼) and 0.01 eV of Gaussian smearing. The meta-GGA r²SCAN and the screened hybrid HSE06 each relaxed all the atoms, at a fixed lattice. The learned potential PET-MAD, which knows no charge, relaxed 74 starts near this site and proposed 32 forms. Rough neutral single points, and then the relaxed states' orbitals, suggested which charges could be stable with the Fermi level between about -0.1 and 4.1 eV on HSE06's scale below. No charge past ±4 was tried, nor past ±2 in a cell that differs from the clean one only by an O atom or an added H. r²SCAN relaxed the likeliest forms, and some that were built by rule, with the charge +1, 0 or −1. In each charge that it held, it also relaxed any new form among the lowest two that another learned potential found from those forms and 32 or more distortions. That search had two rounds, whose starts and forms are counted together, repeats included. The second had more and other distortions, and handed up to twice as many forms to r²SCAN. HSE06 relaxed the lowest of them and further starts, with the charge +1, 0 or −1. Each charge's lowest state was then solved again, in every functional, with a free spin and a search for lower electronic states. A charge counts only if it stays at the defect. Its periodic images are removed by this study's own solution of Komsa and Pasquarello's model, with a Gaussian charge and a fitted dipole between layers of calculated permittivity, lined up at the far atoms. As a check, HSE06 relaxed each state again in a cell of twice the area, without that search. A layer's band edges are calculated apart, in the same functional on a k-mesh, and lined up by the potential at its inner atoms. They are the bulk material's, and lack a thin layer's confinement, though a monolayer's are those of the lone sheet. A crystal's have r²SCAN's shift from spin–orbit coupling, which nothing else has, and a glass's lie in the tails of its bands. No energy has vibrations or temperature.", "known_errors": "Against 10 measured levels of dangling bonds at Si and SiC under SiO₂, HSE06 was 0.58 eV off on average (28% of the gap). That failed our check, as it did no better between like cases than predicting no change. On Si its +1/0 levels were on average 0.31 eV too low (28%), and its 0/−1 levels 0.13 eV too high (12%). Against 46 measured levels of main-group defects in bulk crystals, placed in the middle of such stacks' channels, HSE06 gave a value for 43, and was 0.13 eV off on average (7% of the gap). That missed our marks, but beat predicting no change between like cases. Against 24 measured levels of transition metals placed likewise, HSE06 was 0.18 eV off on average (13% of the gap). That passed our check. Against 9 measured levels in insulators, which are less surely assigned, HSE06 gave a value for 7, and was 0.54 eV off on average (8% of the insulator's calculated gap), mostly too low. That missed our marks, but beat predicting no change between like cases. Against 36 measured valence offsets at insulators, HSE06 was 0.73 eV off on average (36% of their size), mostly too low. That missed our marks, but beat predicting no change between like cases. HSE06's isotropic hyperfine couplings were a median of 22% from 9 measured ones. That missed our marks, but beat predicting no change between like cases. This stack's HSE06 barrier for holes from ZnO into amorphous Al₂O₃, as a mean over its interfaces, is 0.93 eV (85%) under the median of 2 laboratories' measurements. A 4×4 k-mesh moved r²SCAN's formation energies of seven defects by up to 0.03 eV (about 1%) in a stack on Si that is 12 Å wide, and a Si vacancy's by 0.18 eV (about 5%) in one of 11 Å. The search for forms had one round unless the method says two, and it can miss a lower one, above all in a glass. After one round, a harder search put some charge over 0.1 eV lower in r²SCAN in 18 of 70 random defects, by 0.55 eV on average (19% of those formation energies) and up to 1.3. After two, a third round did so in 8 of 50 others, by 0.47 eV on average (23% of those formation energies) and up to 1.0. A state with fewer than two unpaired electrons had our DFT code's light search for lower electronic states, and its standard one lowered none of 180 such states. In 139 defects, VASP's r²SCAN levels on the same structures differed by 0.02 eV on average (0.8% of the first layer's HSE06 gap).", "notes": ["A cell of twice the area moves HSE06's energy of charge +1 by -0.18 eV, so the values aren't converged to better than that.", "The defect may have further levels in its own layer's wider gap, since a charge whose orbital lies in the bands of ZnO can't be kept on it here.", "In HSE06 the valence band of amorphous Al₂O₃ reaches into the gap of ZnO, to 0.15 eV, so a level or a Fermi level under that lies in that band.", "At a level outside the gap of ZnO, one of the two charges would in time give its carrier to those bands. It stays at the defect here, since this thin cell's gap is wider or its own atoms hold it."], "conventions": "Edges, levels and orbitals count from each functional's own valence edge of ZnO, where that layer comes nearest to the defect. A formation energy has the Fermi level there, and exchanges atoms with H₂ molecules. Atoms keep their numbers in the clean stack. The near atoms' places count from the defect's centre, with z across the layers. Each is at its periodic image nearest that, so a bond may cross the cell's edge. An IAO charge is an atom's charge in our DFT code's intrinsic atomic orbitals. A distortion includes any shift of whole layers against each other, which so small a cell can exaggerate.", "band_edges_eV": {"HSE06": {"ZnO": {"valence": 0.0, "conduction": 2.52}, "amorphous Al₂O₃": {"valence": 0.15, "conduction": 5.59}}, "HISS": {"ZnO": {"valence": 0.0, "conduction": 3.44}, "amorphous Al₂O₃": {"valence": 0.07, "conduction": 6.58}}, "TASK": {"ZnO": {"valence": 0.0, "conduction": 2.21}, "amorphous Al₂O₃": {"valence": -0.05, "conduction": 6.06}}, "r²SCAN": {"ZnO": {"valence": 0.0, "conduction": 1.24}, "amorphous Al₂O₃": {"valence": 0.04, "conduction": 4.41}}, "G₀W₀ from HSE06, in the bulk crystal, on HSE06's scale, with no like correction to the defect's levels": {"known_error": "G₀W₀'s edges aren't shown to be better than the hybrids'.", "ZnO": {"valence": -1.18, "conduction": 2.63}}}, "lowest held charges as the Fermi level rises through the gap of ZnO": {"HSE06": ["+1"], "HISS": ["+1"], "TASK": ["+1"], "r²SCAN": ["+1"]}, "charge_transition_levels": [{"charges": "+1/0", "eV": {"HSE06": 5.57, "HISS": 6.2, "TASK": 4.84, "r²SCAN": 4.42}, "against ZnO": {"over the conduction edge": ["HSE06", "HISS", "TASK", "r²SCAN"]}, "in_HSE06": {"both_charges_can_be_the_lowest": false, "note": "The two charges differ in their bonds, so the distortion and any relaxation energy include that rebonding, which may have a barrier.", "from the edges of ZnO, eV": {"over_valence": 5.57, "under_conduction": -3.04}, "from the edges of amorphous Al₂O₃, eV": {"over_valence": 5.41, "under_conduction": 0.03}, "at the fixed atoms of charge 0": {"vertical_level_eV": -0.05, "relaxation_energy_eV": 5.62}, "eV in a cell of twice the area": 5.75}}, {"charges": "+1/−1", "eV": {"HSE06": 3.64, "HISS": 4.21, "TASK": 2.73, "r²SCAN": 2.62}, "against ZnO": {"over the conduction edge": ["HSE06", "HISS", "TASK", "r²SCAN"]}, "in_HSE06": {"both_charges_can_be_the_lowest": true, "note": "The two charges differ in their bonds, so the distortion and any relaxation energy include that rebonding, which may have a barrier.", "from the edges of ZnO, eV": {"over_valence": 3.64, "under_conduction": -1.11}, "from the edges of amorphous Al₂O₃, eV": {"over_valence": 3.48, "under_conduction": 1.96}, "eV in a cell of twice the area": 3.71}}, {"charges": "0/−1", "eV": {"HSE06": 1.7, "HISS": 2.22, "TASK": 0.62, "r²SCAN": 0.83}, "against ZnO": {"in the gap": ["HSE06", "HISS", "TASK", "r²SCAN"]}, "in_HSE06": {"both_charges_can_be_the_lowest": false, "mass_weighted_distortion_angstrom_root_u": 6.4, "note": "The two charges differ in their bonds, so the distortion and any relaxation energy include that rebonding, which may have a barrier.", "from the edges of ZnO, eV": {"over_valence": 1.7, "under_conduction": 0.82}, "from the edges of amorphous Al₂O₃, eV": {"over_valence": 1.55, "under_conduction": 3.89}, "at the fixed atoms of charge −1": {"vertical_level_eV": 0.07, "relaxation_energy_eV": 1.64}, "eV in a cell of twice the area": 1.68}}], "U = E(q+1) + E(q−1) − 2E(q), in eV, by q": {"0": {"HSE06": -3.86, "HISS": -3.98, "TASK": -4.22, "r²SCAN": -3.59}}, "charge_states": [{"in_HSE06": {"atoms": [{"bonds_angstrom": {}}]}}], "agreement_of_the_functionals": {"formation_energies_of_one_sign": "3 of 3"}, "run_times": ["r²SCAN relaxation in our DFT code, 32 runs (253 to 254 atoms): 73 to 607 s each on 16 vCPUs (AMD EPYC, AMD EPYC 9755, Intel Xeon, Intel Xeon 6975P-C, Intel Xeon Platinum 8488C).", "search of the defect's forms with the learned potential PET-MAD, 2 runs (254 atoms): 395 to 530 s each on 16 vCPUs (AMD EPYC).", "r²SCAN single point with a search for lower states in our DFT code, 4 runs (253 to 254 atoms): 106 to 190 s each on 16 vCPUs (AMD EPYC).", "r²SCAN rough single points on the proposed forms in our DFT code, 5 runs (254 atoms): 98 to 217 s each on 16 vCPUs (AMD EPYC, Intel Xeon, Intel Xeon 6975P-C).", "relaxations with a learned potential, and not DFT, 6 runs (254 atoms): 7 to 21 s each on one shared H100.", "HSE06 relaxation in our DFT code, 4 runs (253 to 254 atoms): 286 to 1,777 s each on 16 vCPUs (AMD EPYC, AMD EPYC 9755, Intel Xeon).", "HSE06 single point with a search for lower states in our DFT code (253 atoms): 45 s on one H200.", "HSE06 single point with a search for lower states in our DFT code, 5 runs (254 atoms): 537 to 9,181 s each on 32 vCPUs (AMD EPYC, Intel Xeon).", "HISS single point with a search for lower states in our DFT code, 3 runs (254 atoms): 644 to 1,160 s each on 32 vCPUs (AMD EPYC, Intel Xeon).", "HISS single point with a search for lower states in our DFT code (253 atoms): 56 s on one H200.", "TASK single point with a search for lower states in our DFT code, 4 runs (253 to 254 atoms): 121 to 230 s each on 16 vCPUs (AMD EPYC, Intel Xeon).", "HSE06 relaxation in our DFT code (506 atoms): 1,159 s on 60 vCPUs (Intel Xeon).", "HSE06 relaxation in our DFT code, 3 runs (507 atoms): 39 to 58 s each on one H100."]}